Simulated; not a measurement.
{"formula": "VS4I", "space_group": "P-1", "property": "Bader charges", "method": {"name": "r²SCAN+rVV10, with Bader's analysis of the density", "program": "our DFT code", "known_error": "In our tests on over 100 crystals, our DFT code's and VASP's mean charges of an element differed by 0.01 e in the median, and by about 0.3 e at most, in perchlorates, where our DFT code's match a calculation with all the electrons."}, "notes": ["A Bader charge is not an oxidation state: in a salt it's usually smaller, and in an alloy it also counts how the atoms share the space.", "Our own script averages the atoms' charges, and gives any maximum of the density on a bond between two like atoms of a non-metal or metalloid to those atoms.", "Electrons between the atoms, as in an electride, count as an atom's unless the density has a maximum there.", "The values leave out spin–orbit coupling.", "The remaining notes are on the crystal's structure and ground state.", "Without a U, r²SCAN+rVV10 can turn an insulating sulfide or selenide with moments into a metal, as r²SCAN did GaV₄S₈ in our tests, though most such metals had no gap in HSE06 either.", "r²SCAN+rVV10 can give a metal moments that are too large, or that the real one lacks, and can choose the wrong order."], "structure": {"cell": {"a": 6.062, "b": 6.87, "c": 7.608, "alpha": 96.54, "beta": 102.5, "gamma": 101.17}, "sites": [["V", "2i", 0.2505, 0.0007, 0.4994], ["S", "2i", 0.0186, 0.8484, 0.6861], ["S", "2i", 0.0839, 0.2817, 0.5816], ["S", "2i", 0.4193, 0.9548, 0.2398], ["S", "2i", 0.4757, 0.7676, 0.6027], ["I", "2i", 0.2514, 0.4774, 0.0223]], "relaxed_in": "r²SCAN+rVV10", "starting_structure": "a calculated one from the Open Quantum Materials Database"}, "values": {"mean_charges_e": {"V": 1.52, "S": -0.35, "I": -0.1}, "mean_basin_volumes_Å3": {"V": 8.7, "S": 24.6, "I": 42.1}}, "ground_state": {"method": "r²SCAN+rVV10", "program": "our DFT code", "energy_above_hull_meV_per_atom": 20, "magnetic_order": "antiferromagnetic"}, "run_times": {"this_property": ["Our DFT code, r²SCAN+rVV10 single point with Bader charges (12 atoms, 320 k-points, spin-polarised): 2.7 min on 16 vCPUs (AMD EPYC)."]}}